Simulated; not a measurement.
{"formula": "Cs2AgScF6", "space_group": "Fm-3m", "property": "effective masses", "method": {"name": "r²SCAN without spin–orbit coupling or phonons, as the bare bands' conductivity masses, averaged over each edge's carriers at 300 K", "program": "The DFT code and BoltzTraP2 26.3.1", "known_error": "We have no test on bands as narrow as its holes', whose masses depend strongly on the functional, and whose real carriers often hop as small polarons, while in our tests the electrons' masses of 12 semiconductors were 8% off HSE06's."}, "notes": ["The distance to the next band is the least at one k-point, among the states within 0.1 eV of the edge.", "Spin–orbit coupling splits a degenerate valence top, and in our tests on nine cubic crystals made the holes' density-of-states mass 1.8 times lighter.", "The remaining notes are on the crystal's structure and ground state.", "r²SCAN puts Cu's and Ag's filled d levels too high, so such a compound's gap is typically 1 to 2 eV too narrow, and can close."], "structure": {"cell": {"a": 8.973}, "sites": [["Cs", "8c", 0.25, 0.25, 0.25], ["Ag", "4a", 0, 0, 0], ["Sc", "4b", 0.5, 0.5, 0.5], ["F", "24e", 0.2745, 0, 0]], "relaxed_in": "r²SCAN", "starting_structure": "a calculated one from the Materials Project"}, "values": {"electron_mass_mₑ": 0.64, "electron_density_of_states_mass_mₑ": 0.62, "effective_density_of_conduction_states_at_300_K_per_cm3": 1.2e+19, "conduction_bottom_at": "Γ", "distance_to_the_next_conduction_band_eV": 1.07, "hole_mass_mₑ": 4.6, "hole_density_of_states_mass_mₑ": 22, "effective_density_of_valence_states_at_300_K_per_cm3": 2.6e+21, "valence_top_at": "L", "distance_to_the_next_valence_band_eV": 0.0}, "ground_state": {"method": "r²SCAN", "program": "dft", "energy_above_hull_meV_per_atom": 0, "magnetic_order": "none"}, "notes_on_the_results": {"notes": ["Two bands meet at the valence top, to within 5 meV."]}, "run_times": {"this_property": ["r²SCAN single point with band energies, 4 runs (10 atoms, 4×4×4 k-mesh): from 3 s (bands at 1 k-point) to 12 s (bands at 81 k-points) on 4 vCPUs (AMD EPYC), summing to 29 s.", "r²SCAN single point with band energies, 2 runs (10 atoms, 4×4×4 k-mesh, bands at 320 k-points): 16 to 33 s each on 16 vCPUs (Intel Xeon).", "BoltzTraP2, band interpolation and Boltzmann transport (10 atoms, 3 bands, 185 irreducible k-points): 4 s on 4 vCPUs (Intel Xeon).", "Together these used 15 vCPU-minutes."]}}